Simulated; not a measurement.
{"formula": "C2H12FFeN6O8S2", "space_group": "C2/c", "property": "band gap", "method": {"name": "HSE06, without phonons or spin–orbit coupling", "program": "dft", "known_error": "In our tests on 44 magnetic insulators of 3d metals, HSE06 missed the measured gap, mostly an edge of absorption, by 0.7 eV on average, and was usually too wide."}, "notes": ["Excitations within a partly filled d shell can absorb light far below this gap.", "Coordinates of k are in the reciprocal axes of the conventional cell.", "The remaining notes are on the crystal's structure and ground state.", "r²SCAN+rVV10 can choose the wrong magnetic order, or give one to a crystal that really has none."], "structure": {"cell": {"a": 10.88, "b": 15.784, "c": 7.032, "beta": 97.59}, "sites": [["Fe", "4a", 0, 0, 0], ["C", "8f", 0.0811, 0.3273, 0.0557], ["O", "8f", 0.123, 0.0873, 0.1152], ["O", "8f", 0.1334, 0.0813, 0.4611], ["O", "8f", 0.2077, 0.4879, 0.6971], ["O", "8f", 0.2199, 0.3347, 0.6834], ["N", "8f", 0.0187, 0.2563, 0.0059], ["N", "8f", 0.0341, 0.4015, 0.9929], ["N", "8f", 0.1896, 0.3247, 0.1666], ["H", "8f", 0.0452, 0.4036, 0.5992], ["H", "8f", 0.0673, 0.2611, 0.5666], ["H", "8f", 0.0522, 0.1988, 0.0507], ["H", "8f", 0.0873, 0.4538, 0.0197], ["H", "8f", 0.2223, 0.2688, 0.2244], ["H", "8f", 0.2325, 0.3798, 0.2086], ["S", "8f", 0.2114, 0.0856, 0.2998], ["F", "4e", 0, 0.9479, 0.25]], "relaxed_in": "r²SCAN+rVV10", "starting_structure": "a measured one from the Crystallography Open Database"}, "values": {"band_gap_eV": 3.27, "gap_type": "indirect, but nearly direct", "valence_top_at": "zone-boundary point k = (0, 1, 0)", "conduction_bottom_at": "zone-boundary point k = (0, 1, 0.5)", "least_direct_gap_eV": 3.29, "least_direct_gap_at": "zone-boundary point k = (0, 1, 0)"}, "ground_state": {"method": "r²SCAN+rVV10", "program": "dft", "energy_above_hull_meV_per_atom": 30, "band_gap_eV": 1.78, "magnetic_order": "antiferromagnetic"}, "run_times": {"this_property": ["HSE06 single point with band energies (64 atoms, 12 k-points, bands at 3 k-points, spin-polarised): 94 s on 16 vCPUs (Intel Xeon)."]}}